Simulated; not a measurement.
{"defect": "a dangling bond on O, backed by three Hf", "passivant": "Cl in place of the O", "place": "1.9 Å into the amorphous HfO₂ from interface 1, monolayer WS₂ under amorphous HfO₂", "stack": "amorphous HfO₂ on monolayer WS₂", "series": ["one dangling bond's passivants (at H191, a dangling bond on O, backed by three Hf) in a stack of amorphous HfO₂ on monolayer WS₂, by the passivant", "Cl in place of the O on the dangling bonds in a stack of amorphous HfO₂ on monolayer WS₂", "Cl in place of the X (X is the site's own atom), at the dangling bond that H191 leaves in a stack of amorphous HfO₂ on monolayer MoS₂, and in stacks of the same bonding, by the sheet's metal"], "model": "The clean cell has 198 atoms and is 12.7 × 11.0 Å in the plane. It repeats 6 Å of monolayer WS₂ and 13 Å of amorphous HfO₂, with no vacuum. The periodic stack alternates unstrained monolayer WS₂ with amorphous HfO₂, whose outermost O atoms are 11 Å apart, across van der Waals gaps. One S atom has a weak bond of 2.9 Å to an exposed Hf. The oxide's faces have 2.9 hydroxyl groups per nm². The oxide was melted and quenched alone, between flat walls, on the learned potential NEP89, and then annealed on the learned potential PET-MAD, while a restraint kept the film from polarising along the normal. This one was chosen from 8 that r²SCAN+rVV10 relaxed, by their energies, gaps, built-in fields and odd coordinations. It was made with Mo, of which W then replaced all. r²SCAN+rVV10 aged it by keeping whichever of 294 local disturbances lowered it without ordering the glass further, and relaxed its atoms and its period. It is one model of many possible local structures.", "method": "Plane-wave PAW DFT in our DFT code, with waves that fade out about a cutoff of 510 eV and end at 561, the one k-point (¼, ¼, ¼) and 0.01 eV of Gaussian smearing. The meta-GGA r²SCAN and the screened hybrid HSE06 each relaxed all the atoms, at a fixed lattice. In this stack r²SCAN has rVV10 and HSE06 has D3(BJ), and the others have no dispersion. In the model that corrects for periodic images, the sheet has its bulk crystal's permittivities over one layer's spacing, and a further 0.6 Å of vacuum, with smoothed edges, parts it from the insulator on each side. That width was fitted to the far atoms' potentials in 58 charged states of such stacks with glasses, and in five with h-BN. The learned potential PET-MAD, which knows no charge, relaxed 10 starts of the bare defect and 12 with the passivant, and proposed their forms. Rough neutral single points, and then the relaxed states' orbitals, suggested which charges could be stable with the Fermi level between about -1.3 and 3.7 eV on HSE06's scale below. No charge past ±4 was tried, nor past ±2 in a cell that differs from the clean one only by an O atom or an added H. r²SCAN relaxed the likeliest forms, and any that were built by rule, with the charge 0 or −1 when bare and 0 with the passivant. HSE06 relaxed the lowest of them, and further starts. Each charge's lowest state was then solved again with a free spin and a search for lower electronic states. A charge counts only if it stays at the defect, and its periodic images are removed by this study's own solution of Komsa and Pasquarello's model for layered dielectrics. The single points are only of the charges that HSE06 holds. So small a cell can't show a shallow level. A layer's band edges are calculated apart, in the same functional on a k-mesh, and lined up by the potential at its inner atoms. They are the bulk material's, and lack a thin layer's confinement, though a monolayer's are those of the lone sheet. A crystal's have r²SCAN's shift from spin–orbit coupling, which nothing else has, and a glass's lie in the tails of its bands. No energy has vibrations or temperature.", "known_errors": "Against 10 measured activation energies of H₂'s reaction with dangling bonds and of the H's loss, with zero-point terms, HSE06 was 0.35 eV off on average (16% of their size). That missed our marks, but beat predicting no change between like cases. The others' mean misses were: HISS 0.36 eV (17%), r²SCAN 0.39 eV (18%). At the Si and Ge of a channel, its barriers counted from H₂ in the gas were on average 0.33 eV too low (21%), and its energies to free an H atom 0.48 eV too high (18%). Some of the measured barriers count from H₂ dissolved in the oxide, which could move that first error by 0.1 eV (6%) either way. Those are all in Si, SiGe, SiC or SiO₂, and no other material's, passivant's or step's energy was checked. r²SCAN's anharmonic X–H stretches were on average 2.6% from 12 measured ones, some of them on free surfaces. That failed our check, as it did no better between like cases than predicting no change. Against 10 measured levels of dangling bonds at Si and SiC under SiO₂, HSE06 was 0.58 eV off on average (28% of the gap). That failed our check, as it did no better between like cases than predicting no change. On Si its +1/0 levels were on average 0.31 eV too low (28%), and its 0/−1 levels 0.13 eV too high (12%). On SiC those of a C adatom over a second-layer C, which may not be the measured centre, were 2.01 eV too high (62%). Against 46 measured levels of main-group defects in bulk crystals, placed in the middle of such stacks' channels, HSE06 gave a value for 43, and was 0.13 eV off on average (7% of the gap). That missed our marks, but beat predicting no change between like cases. Against 24 measured levels of transition metals placed likewise, HSE06 was 0.18 eV off on average (13% of the gap). That passed our check. Against 9 measured levels in insulators, which are less surely assigned, HSE06 gave a value for 7, and was 0.54 eV off on average (8% of the insulator's calculated gap), mostly too low. That missed our marks, but beat predicting no change between like cases. Against 36 measured valence offsets at insulators, HSE06 was 0.73 eV off on average (36% of their size), mostly too low. That missed our marks, but beat predicting no change between like cases. HSE06's isotropic hyperfine couplings were a median of 22% from 9 measured ones. That missed our marks, but beat predicting no change between like cases. A 4×4 k-mesh moved r²SCAN's formation energies of seven defects by up to 0.03 eV (about 1%) in a stack on Si that is 12 Å wide, and a Si vacancy's by 0.18 eV (about 5%) in one of 11 Å. The search for forms had one round unless the method says two, and it can miss a lower one, above all in a glass. After one round, a harder search put some charge over 0.1 eV lower in r²SCAN in 18 of 70 random defects, by 0.55 eV on average (19% of those formation energies) and up to 1.3. After two, a third round did so in 8 of 50 others, by 0.47 eV on average (23% of those formation energies) and up to 1.0. A state with fewer than two unpaired electrons had our DFT code's light search for lower electronic states, and its standard one lowered none of 180 such states. In 139 defects, VASP's r²SCAN levels on the same structures differed by 0.02 eV on average (0.8% of the first layer's HSE06 gap). In 73 cases drawn at random, a wider search from another seed found a passivated form over 0.1 eV lower in r²SCAN for 21, by up to 3.44 eV (74% of its binding energy). In 69 cases, VASP's r²SCAN binding energy on the same structures differed by 0.03 eV on average (0.5%).", "notes": ["Bare: The defect may have further levels in its own layer's wider gap, since a charge whose orbital lies in the bands of monolayer WS₂ can't be kept on it here.", "Bare: A level within about 1 eV of an edge of amorphous HfO₂ may be that of a carrier which the glass traps by itself, beside the defect.", "Bare: At a level outside the gap of monolayer WS₂, one of the two charges would in time give its carrier to those bands. It stays at the defect here, since this thin cell's gap is wider or its own atoms hold it.", "With the passivant: No other charge was run, as no form had an orbital at the defect that could take one in that range. This cell can't show a shallow level.", "With the passivant: The defect may have further levels in its own layer's wider gap, since a charge whose orbital lies in the bands of monolayer WS₂ can't be kept on it here."], "conventions": "Edges, levels and orbitals count from each functional's own valence edge of monolayer WS₂, where that layer comes nearest to the bare defect. A built-in field makes that edge vary with depth, which moves any energy that changes the charge. A binding energy is what it takes to remove the passivant, and a reaction energy is negative where passivation gives energy off. An energy at an edge or at mid-gap has the Fermi level there in monolayer WS₂, and each defect in its lowest held charge. Atoms keep their numbers in the clean stack, added ones follow those, and z runs across the layers. Each near atom is at its periodic image nearest the defect, so a bond may cross the cell's edge. An IAO charge is an atom's charge in our DFT code's intrinsic atomic orbitals.", "band_edges_eV": {"HSE06": {"monolayer WS₂": {"valence": 0.0, "conduction": 2.07}, "amorphous HfO₂": {"valence": -1.27, "conduction": 4.28}}, "HISS": {"monolayer WS₂": {"valence": 0.0, "conduction": 2.15}, "amorphous HfO₂": {"valence": -1.72, "conduction": 4.63}}, "TASK": {"monolayer WS₂": {"valence": 0.0, "conduction": 1.78}, "amorphous HfO₂": {"valence": -0.73, "conduction": 4.59}}, "r²SCAN": {"monolayer WS₂": {"valence": 0.0, "conduction": 1.71}, "amorphous HfO₂": {"valence": -0.8, "conduction": 3.62}}}, "reaction_energy_at_mid-gap_eV": {"exchanging atoms with Cl₂ molecules and O₂ molecules": {"HSE06": -0.31, "HISS": 0.05, "r²SCAN": 0.04}}, "effect on the gap of monolayer WS₂": {"bare, it has the charge −1 across the gap, as a fixed charge or an ionised acceptor; with the passivant, it is neutral across the gap": ["HSE06", "HISS", "r²SCAN"]}, "lowest_held_charges_as_the_Fermi_level_rises_through_that_gap": {"bare": {"HSE06": ["−1"], "HISS": ["−1"], "TASK": ["−1"], "r²SCAN": ["−1"]}, "passivated": {"HSE06": ["0"], "HISS": ["0"], "r²SCAN": ["0"]}}, "charge_transition_levels_eV": {"bare": {"0/−1": {"HSE06": -0.64, "HISS": -0.49, "TASK": -0.99}}, "passivated": "No deep level was found."}, "agreement_of_the_functionals": {"all_give_the_reaction_with_the_elements_one_sign": false, "all_give_one_effect_on_the_gap": true}, "bare_at_mid-gap_in_HSE06": [{"charge": "−1", "net_spin_moment_mu_B": 0, "atoms": [{"atom": "O155", "bonds_angstrom": {"Hf59": 2.154, "Hf70": 2.155, "Hf53": 2.305}, "bond_angles_degrees": [102.2, 113.1, 134.9], "iao_charge": -0.88, "iao_charge_in_the_clean_stack": -0.85}], "largest_move_of_a_host_atom_angstrom": {"within 5 Å": 0.29, "beyond": 0.16}, "included_correction_for_periodic_images_eV": 0.06}], "passivated_in_HSE06": [{"charge": "0", "net_spin_moment_mu_B": 0, "atoms": [{"atom": "Cl199", "bonds_angstrom": {"Hf53": 2.67, "Hf70": 2.755, "Hf59": 2.799}, "bond_angles_degrees": [88.3, 99.5, 126.3], "iao_charge": -0.36}], "new_bonds_angstrom": {"Hf52–O143": 2.5, "Hf53–Cl199": 2.67, "Hf58–O159": 2.58, "Hf59–Cl199": 2.8, "Hf70–Cl199": 2.76}, "largest_move_of_a_host_atom_angstrom": {"within 5 Å": 0.23, "beyond": 0.22}, "included_correction_for_periodic_images_eV": 0.0, "near_atoms_angstrom": {"Cl199": [0.0, 0.0, 0.0], "Hf53": [-2.38, -0.32, 1.16], "Hf70": [2.06, -1.83, -0.02], "Hf59": [0.77, 1.55, 2.2], "O120": [-1.36, 1.52, 2.09], "O157": [-1.35, -2.22, 1.74], "O99": [2.24, 2.05, 0.96], "O137": [0.42, -3.16, -0.15], "S33": [0.53, 1.28, -2.96], "O128": [3.3, -0.36, -0.16], "O126": [1.67, -2.16, 1.9], "S18": [-1.06, -1.48, -2.94], "O180": [-0.24, -0.23, 3.5], "H194": [-2.48, 2.55, -0.1], "O183": [-3.53, 1.01, 0.25], "H192": [0.21, -3.81, -0.83], "O132": [2.31, 0.34, 3.13]}}], "run_times": ["r²SCAN relaxation in our DFT code, 5 runs (197 to 198 atoms): 143 to 809 s each on 16 vCPUs (AMD EPYC, Intel Xeon).", "search of the defect's forms with the learned potential PET-MAD, 2 runs (197 atoms): 154 to 169 s each on 16 vCPUs (AMD EPYC).", "r²SCAN single point with a search for lower states in our DFT code, 2 runs (197 to 198 atoms): 217 to 732 s each on 16 vCPUs (AMD EPYC, Intel Xeon).", "r²SCAN rough single points on the proposed forms in our DFT code, 3 runs (197 atoms): 28 to 104 s each on 16 vCPUs (AMD EPYC).", "HSE06 relaxation in our DFT code (198 atoms): 1,190 s on 16 vCPUs (AMD EPYC).", "HSE06 single point with a search for lower states in our DFT code, 3 runs (197 to 198 atoms): 57 to 62 s each on one H200.", "HSE06 relaxation in our DFT code, 3 runs (197 atoms): 30 to 53 s each on one H200.", "HISS single point with a search for lower states in our DFT code, 2 runs (197 atoms): 71 to 117 s each on one H200.", "HISS single point with a search for lower states in our DFT code, 2 runs (197 to 198 atoms): 77 to 91 s each on one H100.", "TASK single point with a search for lower states in our DFT code, 3 runs (197 to 198 atoms): 567 to 1,877 s each on 16 vCPUs (AMD EPYC, Intel Xeon).", "r²SCAN relaxation in our DFT code, 4 runs (197 to 198 atoms): 14 to 24 s each on one H100.", "r²SCAN single point with a search for lower states in our DFT code (197 atoms): 17 s on one H100.", "HSE06 relaxation in our DFT code (197 atoms): 39 s on one H100.", "HSE06 single point with a search for lower states in our DFT code (197 atoms): 56 s on one H100."]}